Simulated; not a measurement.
{"series": "dissociative adsorption, as the site changes (reaction: H₂O(g) → OH* + H*; crystal: Si; face: (001)-2×1; cover of the other sites: none; site's atoms: Ge and Ge)", "what_changes": "the site", "about": "These values are gathered from the members' own records, and the series may have further members that aren't given here. A pair of members is compared in the methods that have both. The methods disagree on it if two put it in opposite orders, each by more than any stated margin, and it's otherwise too close to tell if one is within that margin. Signs are counted likewise. A percentage is null where the mean size is within the margin. Agreement between methods doesn't show that they're right.", "quantities": [{"quantity": "the barrier from the lowest earlier minimum on the surface to the saddle, in eV", "methods_and_checks": ["Plane-wave PAW DFT on slabs in the DFT code, with no zero-point terms. A learned potential proposed the structures, r²SCAN+rVV10 converged them, and any other method is a single point on those. This sort of step missed our check against measurements. Against 3 measured activation energies of hydrides' and HCl's sticking on Si(001) and Ge(001), with zero-point terms added and the lowest of our mechanisms for each, r²SCAN+rVV10 was off by 0.33 eV on average (98% of their mean size), and too low in each. On the same structures the error was 0.26 eV (77%) in HSE06-D3(BJ), 0.21 eV (62%) in rev-vdW-DF2, 0.19 eV (57%) in RPBE. An apparent activation energy of sticking is only a rough measure of the saddle's energy from the gas. RPBE has no dispersion term, so can put a state that dispersion binds, as it does a large adsorbed molecule, far too high. The methods' agreement is therefore also counted without it."], "members": [{"member": "at neighbouring atoms of two dimers in one row (bare Ge and bare Ge)", "note": "Its own record lists a doubt.", "r²SCAN+rVV10": 1.06, "HSE06-D3(BJ)": 1.22, "rev-vdW-DF2": 1.02, "RPBE": 1.08}, {"member": "at the two atoms of one dimer (bare Ge and bare Ge)", "note": "Its own record lists a doubt.", "r²SCAN+rVV10": 1.04, "HSE06-D3(BJ)": 1.21, "rev-vdW-DF2": 1.07, "RPBE": 1.1}], "agreement": {"margin": 0.03, "all methods but RPBE": {"on_each_member's_sign": {"agree": 2, "disagree": 0}, "on_each_pair's_order": {"agree": 0, "disagree": 0, "too_close_to_tell": 1}}, "all methods": {"on_each_member's_sign": {"agree": 2, "disagree": 0}, "on_each_pair's_order": {"agree": 0, "disagree": 0, "too_close_to_tell": 1}}, "HSE06-D3(BJ) against r²SCAN+rVV10": {"on_each_member's_sign": {"agree": 2, "disagree": 0}, "on_each_pair's_order": {"agree": 0, "disagree": 0, "too_close_to_tell": 1}, "mean_difference": 0.165, "mean_absolute_difference_as_percent_of_the_mean_size": 15.7, "mean_absolute_difference_in_changes_between_members_as_percent_of_their_mean_size": null}, "rev-vdW-DF2 against r²SCAN+rVV10": {"on_each_member's_sign": {"agree": 2, "disagree": 0}, "on_each_pair's_order": {"agree": 0, "disagree": 0, "too_close_to_tell": 1}, "mean_difference": -0.005, "mean_absolute_difference_as_percent_of_the_mean_size": 3.3, "mean_absolute_difference_in_changes_between_members_as_percent_of_their_mean_size": null}, "RPBE against r²SCAN+rVV10": {"on_each_member's_sign": {"agree": 2, "disagree": 0}, "on_each_pair's_order": {"agree": 0, "disagree": 0, "too_close_to_tell": 1}, "mean_difference": 0.04, "mean_absolute_difference_as_percent_of_the_mean_size": 3.8, "mean_absolute_difference_in_changes_between_members_as_percent_of_their_mean_size": null}}}, {"quantity": "the largest rise on the whole way from the reactants to the products, any desorption included, in eV", "methods_and_checks": ["Plane-wave PAW DFT on slabs in the DFT code, with no zero-point terms. A learned potential proposed the structures, r²SCAN+rVV10 converged them, and any other method is a single point on those. This sort of step missed our check against measurements. Against 3 measured activation energies of hydrides' and HCl's sticking on Si(001) and Ge(001), with zero-point terms added and the lowest of our mechanisms for each, r²SCAN+rVV10 was off by 0.33 eV on average (98% of their mean size), and too low in each. On the same structures the error was 0.26 eV (77%) in HSE06-D3(BJ), 0.21 eV (62%) in rev-vdW-DF2, 0.19 eV (57%) in RPBE. An apparent activation energy of sticking is only a rough measure of the saddle's energy from the gas. RPBE has no dispersion term, so can put a state that dispersion binds, as it does a large adsorbed molecule, far too high. The methods' agreement is therefore also counted without it."], "members": [{"member": "at neighbouring atoms of two dimers in one row (bare Ge and bare Ge)", "note": "Its own record lists a doubt.", "r²SCAN+rVV10": 1.06, "HSE06-D3(BJ)": 1.22, "rev-vdW-DF2": 1.02, "RPBE": 1.08}, {"member": "at the two atoms of one dimer (bare Ge and bare Ge)", "note": "Its own record lists a doubt.", "r²SCAN+rVV10": 1.04, "HSE06-D3(BJ)": 1.21, "rev-vdW-DF2": 1.07, "RPBE": 1.1}], "agreement": {"margin": 0.03, "all methods but RPBE": {"on_each_member's_sign": {"agree": 2, "disagree": 0}, "on_each_pair's_order": {"agree": 0, "disagree": 0, "too_close_to_tell": 1}}, "all methods": {"on_each_member's_sign": {"agree": 2, "disagree": 0}, "on_each_pair's_order": {"agree": 0, "disagree": 0, "too_close_to_tell": 1}}, "HSE06-D3(BJ) against r²SCAN+rVV10": {"on_each_member's_sign": {"agree": 2, "disagree": 0}, "on_each_pair's_order": {"agree": 0, "disagree": 0, "too_close_to_tell": 1}, "mean_difference": 0.165, "mean_absolute_difference_as_percent_of_the_mean_size": 15.7, "mean_absolute_difference_in_changes_between_members_as_percent_of_their_mean_size": null}, "rev-vdW-DF2 against r²SCAN+rVV10": {"on_each_member's_sign": {"agree": 2, "disagree": 0}, "on_each_pair's_order": {"agree": 0, "disagree": 0, "too_close_to_tell": 1}, "mean_difference": -0.005, "mean_absolute_difference_as_percent_of_the_mean_size": 3.3, "mean_absolute_difference_in_changes_between_members_as_percent_of_their_mean_size": null}, "RPBE against r²SCAN+rVV10": {"on_each_member's_sign": {"agree": 2, "disagree": 0}, "on_each_pair's_order": {"agree": 0, "disagree": 0, "too_close_to_tell": 1}, "mean_difference": 0.04, "mean_absolute_difference_as_percent_of_the_mean_size": 3.8, "mean_absolute_difference_in_changes_between_members_as_percent_of_their_mean_size": null}}}, {"quantity": "the saddle's energy from the gas, in eV", "methods_and_checks": ["Plane-wave PAW DFT on slabs in the DFT code, with no zero-point terms. A learned potential proposed the structures, r²SCAN+rVV10 converged them, and any other method is a single point on those. This sort of step missed our check against measurements. Against 3 measured activation energies of hydrides' and HCl's sticking on Si(001) and Ge(001), with zero-point terms added and the lowest of our mechanisms for each, r²SCAN+rVV10 was off by 0.33 eV on average (98% of their mean size), and too low in each. On the same structures the error was 0.26 eV (77%) in HSE06-D3(BJ), 0.21 eV (62%) in rev-vdW-DF2, 0.19 eV (57%) in RPBE. An apparent activation energy of sticking is only a rough measure of the saddle's energy from the gas. RPBE has no dispersion term, so can put a state that dispersion binds, as it does a large adsorbed molecule, far too high. The methods' agreement is therefore also counted without it."], "members": [{"member": "at neighbouring atoms of two dimers in one row (bare Ge and bare Ge)", "note": "Its own record lists a doubt.", "r²SCAN+rVV10": 0.11, "HSE06-D3(BJ)": 0.34, "rev-vdW-DF2": 0.24, "RPBE": 0.64}, {"member": "at the two atoms of one dimer (bare Ge and bare Ge)", "note": "Its own record lists a doubt.", "r²SCAN+rVV10": 0.12, "HSE06-D3(BJ)": 0.34, "rev-vdW-DF2": 0.3, "RPBE": 0.68}], "agreement": {"margin": 0.03, "all methods but RPBE": {"on_each_member's_sign": {"agree": 2, "disagree": 0}, "on_each_pair's_order": {"agree": 0, "disagree": 0, "too_close_to_tell": 1}}, "all methods": {"on_each_member's_sign": {"agree": 2, "disagree": 0}, "on_each_pair's_order": {"agree": 0, "disagree": 0, "too_close_to_tell": 1}}, "HSE06-D3(BJ) against r²SCAN+rVV10": {"on_each_member's_sign": {"agree": 2, "disagree": 0}, "on_each_pair's_order": {"agree": 0, "disagree": 0, "too_close_to_tell": 1}, "mean_difference": 0.225, "mean_absolute_difference_as_percent_of_the_mean_size": 195.7, "mean_absolute_difference_in_changes_between_members_as_percent_of_their_mean_size": null}, "rev-vdW-DF2 against r²SCAN+rVV10": {"on_each_member's_sign": {"agree": 2, "disagree": 0}, "on_each_pair's_order": {"agree": 0, "disagree": 0, "too_close_to_tell": 1}, "mean_difference": 0.155, "mean_absolute_difference_as_percent_of_the_mean_size": 134.8, "mean_absolute_difference_in_changes_between_members_as_percent_of_their_mean_size": null}, "RPBE against r²SCAN+rVV10": {"on_each_member's_sign": {"agree": 2, "disagree": 0}, "on_each_pair's_order": {"agree": 0, "disagree": 0, "too_close_to_tell": 1}, "mean_difference": 0.545, "mean_absolute_difference_as_percent_of_the_mean_size": 473.9, "mean_absolute_difference_in_changes_between_members_as_percent_of_their_mean_size": null}}}, {"quantity": "the adsorption energy, in eV", "methods_and_checks": ["Plane-wave PAW DFT on slabs in the DFT code, with no zero-point terms. A learned potential proposed the structures, r²SCAN+rVV10 converged them, and any other method is a single point on those. This sort of step missed our check against measurements. Against 3 measured activation energies of hydrides' and HCl's sticking on Si(001) and Ge(001), with zero-point terms added and the lowest of our mechanisms for each, r²SCAN+rVV10 was off by 0.33 eV on average (98% of their mean size), and too low in each. On the same structures the error was 0.26 eV (77%) in HSE06-D3(BJ), 0.21 eV (62%) in rev-vdW-DF2, 0.19 eV (57%) in RPBE. An apparent activation energy of sticking is only a rough measure of the saddle's energy from the gas. RPBE has no dispersion term, so can put a state that dispersion binds, as it does a large adsorbed molecule, far too high. The methods' agreement is therefore also counted without it."], "members": [{"member": "at neighbouring atoms of two dimers in one row (bare Ge and bare Ge)", "note": "Its own record lists a doubt.", "r²SCAN+rVV10": -0.95, "HSE06-D3(BJ)": -0.88, "rev-vdW-DF2": -0.78, "RPBE": -0.43}, {"member": "at the two atoms of one dimer (bare Ge and bare Ge)", "note": "Its own record lists a doubt.", "r²SCAN+rVV10": -0.92, "HSE06-D3(BJ)": -0.87, "rev-vdW-DF2": -0.77, "RPBE": -0.42}], "agreement": {"margin": 0.03, "all methods but RPBE": {"on_each_member's_sign": {"agree": 2, "disagree": 0}, "on_each_pair's_order": {"agree": 0, "disagree": 0, "too_close_to_tell": 1}}, "all methods": {"on_each_member's_sign": {"agree": 2, "disagree": 0}, "on_each_pair's_order": {"agree": 0, "disagree": 0, "too_close_to_tell": 1}}, "HSE06-D3(BJ) against r²SCAN+rVV10": {"on_each_member's_sign": {"agree": 2, "disagree": 0}, "on_each_pair's_order": {"agree": 0, "disagree": 0, "too_close_to_tell": 1}, "mean_difference": 0.06, "mean_absolute_difference_as_percent_of_the_mean_size": 6.4, "mean_absolute_difference_in_changes_between_members_as_percent_of_their_mean_size": null}, "rev-vdW-DF2 against r²SCAN+rVV10": {"on_each_member's_sign": {"agree": 2, "disagree": 0}, "on_each_pair's_order": {"agree": 0, "disagree": 0, "too_close_to_tell": 1}, "mean_difference": 0.16, "mean_absolute_difference_as_percent_of_the_mean_size": 17.1, "mean_absolute_difference_in_changes_between_members_as_percent_of_their_mean_size": null}, "RPBE against r²SCAN+rVV10": {"on_each_member's_sign": {"agree": 2, "disagree": 0}, "on_each_pair's_order": {"agree": 0, "disagree": 0, "too_close_to_tell": 1}, "mean_difference": 0.51, "mean_absolute_difference_as_percent_of_the_mean_size": 54.5, "mean_absolute_difference_in_changes_between_members_as_percent_of_their_mean_size": null}}}, {"quantity": "the reaction energy, in eV", "methods_and_checks": ["Plane-wave PAW DFT on slabs in the DFT code, with no zero-point terms. A learned potential proposed the structures, r²SCAN+rVV10 converged them, and any other method is a single point on those. This sort of step missed our check against measurements. Against 3 measured activation energies of hydrides' and HCl's sticking on Si(001) and Ge(001), with zero-point terms added and the lowest of our mechanisms for each, r²SCAN+rVV10 was off by 0.33 eV on average (98% of their mean size), and too low in each. On the same structures the error was 0.26 eV (77%) in HSE06-D3(BJ), 0.21 eV (62%) in rev-vdW-DF2, 0.19 eV (57%) in RPBE. An apparent activation energy of sticking is only a rough measure of the saddle's energy from the gas. RPBE has no dispersion term, so can put a state that dispersion binds, as it does a large adsorbed molecule, far too high. The methods' agreement is therefore also counted without it."], "members": [{"member": "at neighbouring atoms of two dimers in one row (bare Ge and bare Ge)", "note": "Its own record lists a doubt.", "r²SCAN+rVV10": -1.18, "HSE06-D3(BJ)": -0.98, "rev-vdW-DF2": -0.67, "RPBE": -0.38}, {"member": "at the two atoms of one dimer (bare Ge and bare Ge)", "note": "Its own record lists a doubt.", "r²SCAN+rVV10": -1.32, "HSE06-D3(BJ)": -1.16, "rev-vdW-DF2": -0.98, "RPBE": -0.68}], "agreement": {"margin": 0.03, "all methods but RPBE": {"on_each_member's_sign": {"agree": 2, "disagree": 0}, "on_each_pair's_order": {"agree": 1, "disagree": 0}}, "all methods": {"on_each_member's_sign": {"agree": 2, "disagree": 0}, "on_each_pair's_order": {"agree": 1, "disagree": 0}}, "HSE06-D3(BJ) against r²SCAN+rVV10": {"on_each_member's_sign": {"agree": 2, "disagree": 0}, "on_each_pair's_order": {"agree": 1, "disagree": 0}, "mean_difference": 0.18, "mean_absolute_difference_as_percent_of_the_mean_size": 14.4, "mean_absolute_difference_in_changes_between_members_as_percent_of_their_mean_size": 28.6}, "rev-vdW-DF2 against r²SCAN+rVV10": {"on_each_member's_sign": {"agree": 2, "disagree": 0}, "on_each_pair's_order": {"agree": 1, "disagree": 0}, "mean_difference": 0.425, "mean_absolute_difference_as_percent_of_the_mean_size": 34.0, "mean_absolute_difference_in_changes_between_members_as_percent_of_their_mean_size": 121.4}, "RPBE against r²SCAN+rVV10": {"on_each_member's_sign": {"agree": 2, "disagree": 0}, "on_each_pair's_order": {"agree": 1, "disagree": 0}, "mean_difference": 0.72, "mean_absolute_difference_as_percent_of_the_mean_size": 57.6, "mean_absolute_difference_in_changes_between_members_as_percent_of_their_mean_size": 114.3}}}]}